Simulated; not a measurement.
{"formula": "Cu5AuZnGa2", "space_group": "Cmc2_1", "property": "relaxed structure and formation energy", "method": {"name": "r²SCAN", "program": "dft", "known_error": "On alloys and other crystals with few anions or none in our tests, it missed measured formation enthalpies by 0.05 eV per atom and volumes by 1.5% on average. Its competing phases and elements may have used any of our builds. Put on one zero, their energies agreed within 0.13 meV per atom in nine of ten, but about one magnetic run in fifty ended in another state."}, "notes": ["A learned potential took the relaxation's first steps, and DFT finished it. No distortion of lower symmetry was looked for, except any that an order of spins or orbitals brings, so the crystal may be unstable against one.", "The values with spin–orbit coupling rest on a further run, with no atom moved. All the others leave it out.", "The hull is built from a list of measured and predicted phases of these elements, in the same method. Most of those were relaxed by a learned potential and then loosely by DFT, which in a few left the potential's cell as it was.", "In our tests the cohesive energies of 22 transition metals missed by 0.4 eV per atom on average, and a compound carries its elements' errors in proportion.", "The states at the Fermi level are averaged over about 0.1 eV.", "A label such as Cu1 counts that element's sites, in the structure's order.", "The formation energy is relative to fcc Cu, fcc Au, hcp Zn and α-Ga.", "Our list of phases has no other structure of this formula, so none was compared."], "values": {"formation_energy_eV_per_atom": -0.057, "energy_above_hull_meV_per_atom": 82, "cohesive_energy_eV_per_atom": 3.4, "band_gap_eV": 0.0, "states_at_fermi_level_per_eV_per_atom": 0.27, "unenhanced_sommerfeld_coefficient_mJ_per_K2_per_mol_of_atoms": 0.65, "density_g_per_cm3": 9.74, "volume_Å3_per_atom": 13.63, "magnetic_order": "none", "formation_energy_with_spin_orbit_eV_per_atom": -0.062, "band_gap_with_spin_orbit_eV": 0.0, "states_at_fermi_level_with_spin_orbit_per_eV_per_atom": 0.28, "dimensions_of_bonding": 3, "is_polar": true, "nearest_neighbours_Å": {"Cu–Cu": 2.48, "Cu–Ga": 2.48, "Cu–Zn": 2.5, "Au–Ga": 2.57}, "neighbours": {"Cu1": "3 Ga (1 at 2.50, 1 at 2.52 and 1 at 2.58 Å), 7 Cu at 2.52 to 2.67 Å and 2 Au at 2.77 Å [cuboctahedron]", "Cu2": "4 Cu (2 at 2.48, 1 at 2.50 and 1 at 2.60 Å), 2 Ga at 2.51 Å, 2 Zn at 2.73 Å and 2 Au at 2.84 Å", "Cu3": "5 Cu at 2.49 to 2.67 Å, 4 Ga (2 at 2.58 and 2 at 2.70 Å), 1 Au at 2.61 Å and 2 Zn at 2.81 Å [cuboctahedron]", "Cu4": "4 Cu (1 at 2.49, 1 at 2.50 and 2 at 2.55 Å), 4 Ga (2 at 2.49 and 2 at 2.54 Å), 1 Zn at 2.59 Å and 1 Au at 2.77 Å", "Cu5": "6 Cu at 2.48 to 2.54 Å, 2 Ga at 2.48 Å, 1 Zn at 2.50 Å and 1 Au at 2.66 Å", "Au": "3 Ga (1 at 2.57 and 2 at 2.81 Å), 7 Cu at 2.61 to 2.84 Å and 2 Zn at 2.72 Å [distorted cuboctahedron]", "Zn": "6 Cu at 2.50 to 2.81 Å, 2 Au at 2.72 Å and 4 Ga (1 at 2.82, 1 at 3.11 and 2 at 3.14 Å)", "Ga1": "8 Cu at 2.48 to 2.70 Å, 2 Au at 2.81 Å and 1 Zn at 3.11 Å", "Ga2": "7 Cu at 2.49 to 2.58 Å, 1 Au at 2.57 Å and 3 Zn (1 at 2.82 and 2 at 3.14 Å)"}, "shortest_distances_of_other_pairs_Å": {"Ga–Ga": 3.35, "Au–Au": 3.74, "Zn–Zn": 3.74}, "lowest_mixture_of_other_formulas": [{"formula": "Cu9Ga4", "space_group": "P-43m", "share_of_atoms": 0.481, "formation_energy_eV_per_atom": -0.118, "structure_is_from": "the Materials Project"}, {"formula": "Cu3Ga", "space_group": "Pmmn", "share_of_atoms": 0.296, "formation_energy_eV_per_atom": -0.105, "structure_is_by_analogy": true}, {"formula": "AuZn", "space_group": "P2_13", "share_of_atoms": 0.222, "formation_energy_eV_per_atom": -0.232, "structure_is_by_analogy": true}], "energy_above_that_mixture_meV_per_atom": 82}, "structure": {"cell": {"a": 3.745, "b": 12.867, "c": 10.184}, "sites": [["Cu", "4a", 0, 0.0047, 0], ["Cu", "4a", 0, 0.2008, 0.0614], ["Cu", "4a", 0, 0.3895, 0.1183], ["Cu", "4a", 0, 0.4127, 0.8752], ["Cu", "4a", 0, 0.4135, 0.6297], ["Au", "4a", 0, 0.3721, 0.3734], ["Zn", "4a", 0, 0.241, 0.7424], ["Ga", "4a", 0, -0.0005, 0.7469], ["Ga", "4a", 0, 0.1888, 0.474]], "relaxed_in": "r²SCAN", "before_relaxation": {"source": "a calculated one from the Alexandria database", "space_group": "Cmc2_1", "cell": {"a": 3.762, "b": 13.161, "c": 10.329}, "sites": [["Cu", "4a", 0, 0.004, 0], ["Cu", "4a", 0, 0.1998, 0.061], ["Cu", "4a", 0, 0.388, 0.1181], ["Cu", "4a", 0, 0.4127, 0.8743], ["Cu", "4a", 0, 0.4145, 0.6304], ["Au", "4a", 0, 0.3727, 0.374], ["Zn", "4a", 0, 0.2426, 0.743], ["Ga", "4a", 0, 0.0022, 0.747], ["Ga", "4a", 0, 0.1894, 0.4722]]}}, "notes_on_the_results": {"notes": ["The AuZn in the mixture lies 10 meV per atom below a measured form, which is in space group Pm-3m (COD 1510322).", "No lower state came from starting with parallel spins."]}, "run_times": {"relaxation_and_ground_state": ["The learned potential PET-MAD, first guess at the structure, which DFT may not use (18 atoms): 12 s on 4 vCPUs (Intel Xeon).", "r²SCAN single point, 2 runs (18 atoms): 57 s (144 k-points, light settings) and 70 s (48 k-points, spin-polarised) on 4 vCPUs (Intel Xeon).", "r²SCAN single point, 3 runs (18 atoms): from 28 s (144 k-points, spin-polarised, light settings) to 42 s (432 k-points) on 16 vCPUs (Intel Xeon), summing to 1.7 min.", "r²SCAN relaxation, 2 runs (18 atoms): 60 s (432 k-points, 6 steps) and 70 s (160 k-points, 5 steps) on 16 vCPUs (Intel Xeon).", "r²SCAN single point with band energies (18 atoms, 180 k-points, bands at 168 k-points): 61 s on 16 vCPUs (Intel Xeon).", "r²SCAN single point with density of states (18 atoms, 96 k-points, 768-point k-mesh for the density of states): 46 s on 16 vCPUs (Intel Xeon).", "r²SCAN+SOC single point with density of states (18 atoms, 96 k-points, 768-point k-mesh for the density of states): 3.1 min on 16 vCPUs (Intel Xeon).", "Together these used 2.5 vCPU-hours."]}}